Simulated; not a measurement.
{"formula": "NaSc(SeO3)2", "space_group": "Pnma", "property": "an insulator's band gap by Slater's half-occupation idea, a semilocal stand-in for GW", "method": {"name": "the DFT-1/2 method, starting from the crystal as relaxed in r²SCAN", "program": "VASP 6.6.1; Quantum ESPRESSO 7.5 for the free atoms' tabulated potentials", "run_in": "PBEsol-1/2", "in_general": "Ferreira, Marques and Teles's method (2008) adds to PBEsol the change in an atom's potential on losing half an electron, cut off to give the widest gap. It is self-consistent, without spin–orbit coupling. Against Tran and Blaha's measured gaps (2017), ours average 0.3 eV too wide for 32 semiconductors (at worst 1.0), and too narrow for five wide-gap oxides (0.5), seven wide-gap halides (1.0), and copper(I) oxide and halides (0.9). Quantum ESPRESSO's atomic code gives that change in the potential, and VASP the levels. Our own scripts trim the change, add it to the PAW data, choose the shells and radii, and find the band edges.", "caveats": ["Its base functional and its rule for d shells were kept here partly because the alternatives overshot measured gaps further, and this crystal may have been among those compared."]}, "structure": {"cell": {"a": 12.793, "b": 5.497, "c": 8.149}, "sites": [["Na", "4c", 0.1073, 0.25, 0.0129], ["Sc", "4c", 0.4008, 0.25, 0.2008], ["Se", "4c", 0.2081, 0.25, 0.4952], ["Se", "4c", 0.4293, 0.25, 0.7826], ["O", "4c", 0.336, 0.25, 0.4383], ["O", "4c", 0.476, 0.25, 0.9766], ["O", "8d", 0.0037, 0.5131, 0.1974], ["O", "8d", 0.2102, 0.0079, 0.625]], "relaxed_in": "r²SCAN", "starting_structure": "a measured one from the Crystallography Open Database"}, "values": {"band_gap_in_PBEsol-1/2_in_eV": 5.23, "excess_of_the_least_direct_gap_over_the_band_gap_in_PBEsol-1/2_in_eV": 0}, "notes_on_the_results": {"notes": ["Band gap in PBEsol-1/2, by VASP, on the structure that r²SCAN gave: 5.23 eV, direct, at a point near k = (0, 0.11, 0). Here k is in the reciprocal axes of the conventional cell.", "In plain PBEsol, the valence top's projection on the atoms' orbitals is 76% O p and 14% Se p. Half an electron was taken from O 2p.", "The radius was scanned on a coarser k-mesh, where plain PBEsol gives a gap of 3.84 eV. With O 2p's potential cut off at 1.24, 1.45 and 1.70 Å, the gap is 5.16, 5.25 and 4.98 eV, so 1.39 Å was taken, at the peak of a curve through those.", "With the correction, Se 4p holds 18% of the top on that mesh, short of the quarter from which a shell is corrected. Correcting it too, with a quarter of an electron from each bonded shell, would give 4.58 eV there, in place of 5.25. With the correction, Se 4s holds 13% of the top on that mesh, short of the quarter from which a shell is corrected. Correcting it too would give 5.39 eV there, in place of 5.25. That threshold is only a convention, and a like crystal may fall on its other side.", "With the correction, the projection is 68% O p, 18% Se p and 13% Se s at the valence top, and 38% Se p, 29% O p, 12% Sc d and 12% Se d at the conduction bottom.", "Band gap in r²SCAN itself, by our DFT code in the ground state: 4.32 eV, indirect, from Γ to the zone-boundary point k = (0, 0, 0.5)."]}, "run_times": {"this_calculation": ["VASP, PBEsol-1/2 ground state and band-edge search, with the coarser runs that choose the correction (40 atoms, 24 k-points): 29 min on 16 vCPUs (AMD EPYC)."]}}